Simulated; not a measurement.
{"formula": "Y2Pd5Au", "space_group": "I4/mmm", "property": "Bader charges", "method": {"name": "r²SCAN, with Bader's analysis of the density", "program": "our DFT code", "known_error": "In our tests on over 100 crystals, our DFT code's and VASP's mean charges of an element differed by 0.01 e in the median, and by about 0.3 e at most, in perchlorates, where our DFT code's match a calculation with all the electrons."}, "notes": ["A Bader charge is not an oxidation state: in a salt it's usually smaller, and in an alloy it also counts how the atoms share the space.", "Our own script averages the atoms' charges, and gives any maximum of the density on a bond between two like atoms of a non-metal or metalloid to those atoms.", "Electrons between the atoms, as in an electride, count as an atom's unless the density has a maximum there.", "The values leave out spin–orbit coupling.", "The remaining notes are on the crystal's structure and ground state.", "The crystal lies 7 meV per atom above another structure of this formula, one from Alexandria in space group Pbam."], "structure": {"cell": {"a": 5.883, "c": 8.064}, "sites": [["Y", "4c", 0, 0.5, 0], ["Pd", "2a", 0, 0, 0], ["Pd", "8f", 0.25, 0.25, 0.25], ["Au", "2b", 0, 0, 0.5]], "relaxed_in": "r²SCAN", "starting_structure": "a calculated one from the Open Quantum Materials Database"}, "values": {"mean_charges_e": {"Y": 1.75, "Pd": -0.56, "Au": -0.72}, "mean_basin_volumes_Å3": {"Y": 13.2, "Pd": 18.5, "Au": 20.6}}, "ground_state": {"method": "r²SCAN", "program": "our DFT code", "energy_above_hull_meV_per_atom": 7, "magnetic_order": "none"}, "run_times": {"this_property": ["Our DFT code, r²SCAN single point with Bader charges (8 atoms, 600 k-points): 21 s on 4 vCPUs (AMD EPYC)."]}}